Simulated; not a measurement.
{"material": "amorphous Be₀.₈Ta₀.₂O₁.₁₁N₀.₁₂ on Ge", "family": "amorphous insulators on silicon, germanium and other cubic channels", "design": {"channel": "Ge", "host": "Be", "guest": "Ta", "share": 0.2, "nitrogen": 0.1}, "what": "one periodic stack of amorphous Be₀.₈Ta₀.₂O₁.₁₁N₀.₁₂ and Ge(001), with two interfaces", "formula": "Be60Ta15Ge88N11O97", "method": "A stack is periodic, with two abrupt interfaces on Ge(001), and has no native oxide, interlayer, hydrogen or fixed charge. The insulator has just enough extra anions to take the electrons of the faces' cut bonds. The insulator was melted and quenched between the faces by the learned potential PET-MAD, with every mass set to 25 u, under restraints that keep the channel whole, its back bonds free of anions, the anions apart and the film unpolarised. Then r²SCAN relaxed it for up to about eight steps at one k-point, with the channel's inner planes held, and lined up the two sides by the potentials at their atoms. The insulator's edges are medians over 6 cells of the glass alone, which PET-MAD quenched and r²SCAN relaxed. They are from PBE0 with 1/ε∞ of exact exchange, in one snapshot of PET-MAD's zero-point and 300 K vibrations. The channel's edges are HSE06's at r²SCAN's lattice, with the valence edge raised as spin–orbit coupling raises r²SCAN's. The code is our DFT code, but for the channel's lattice and spin–orbit shift and the glass's ε∞, which are VASP's.", "check_against_measurements": {"summary": "This method failed its check, against internal photoemission from one group on 12 channels and photoemission from seven groups on silicon. Between channels, a change in the insulator's conduction edge over the channel's valence edge was 0.68 eV off (root mean square), where 0.5 was allowed and predicting no change gives 0.70. A change of insulator was 0.69 eV off for electrons, against 0.64, and 0.87 for holes, against 0.92. Without silica, both were about twice as far off as predicting no change. Against internal photoemission, the conduction edges of insulators other than silica lay 0.5 eV too low on silicon, on average, and 0.5 eV too high on germanium. Barriers for holes were 0.7 eV too high on average, and Al₂O₃'s and HfO₂'s on silicon 0.9 to 2.3 eV too high. Nine of the alloy channels weren't compared, SiGe among them. The channel's gap, which the barrier for electrons subtracts, is unchecked, as are the density, the permittivity and the bonds.", "properties": {}}, "caveats": ["The potential feels no long-range field, and it sets where the ions near the interface end up, and so the interface's dipole. Melting eight pairs again in r²SCAN moved their mean barriers by up to 0.7 eV, and the standard errors leave that out.", "A stack has a gap if r²SCAN gives it over 0.3 eV at its one k-point. The others are averaged in, and the mean is unsound if they are the majority.", "By our own rule, a cell is partly crystallised if its cations' strongest Bragg peak is over half a perfect crystal's. Glassy ones have 0.15 to 0.4 of it, and some lie between.", "The hybrid's gaps of these glasses can miss those of real films by about 2 eV either way. Silica's is 9.9 eV against a measured 8.9 (Afanas'ev and Stesmans, 2000)."], "this_stack": {"electron_barrier_ev": 2.972, "hole_barrier_ev": 2.373, "r2scan_gap_at_one_k_point_ev": 0.438}, "mean_of_all_stacks": {"electron_barrier_ev": 2.541, "hole_barrier_ev": 2.804, "percent_with_a_gap": 90.0}, "partly_crystallised": false, "strongest_bragg_peak_of_the_cations": 0.18, "mean_atom_of_the_channel_faces": {"bonds_to_insulator_anions": 1.875, "bonds_to_insulator_cations": 0.0, "bonds_along_the_face": 0.125, "share_with_under_four_bonds": 0.0}, "largest_force_left_ev_angstrom": 0.103, "quench_ps": 14.7, "structure_from_learned_potential": {"lattice_angstrom": [[11.361, 0.0, 0.0], [0.0, 11.361, 0.0], [0.0, 0.0, 31.666]], "sites_fractional": [["Ge", 0.0084, 0.0328, 0.4536], ["Ge", 0.232, 0.2329, 0.4506], ["Ge", 0.9884, 0.4849, 0.4508], ["Ge", 0.2822, 0.7818, 0.4534], ["Ge", 0.4529, 0.9291, 0.4473], ["Ge", 0.7823, 0.2749, 0.4486], ["Ge", 0.531, 0.5227, 0.4442], ["Ge", 0.7402, 0.7344, 0.441], ["Ge", 0.1248, 0.3741, 0.4044], ["Ge", 0.3781, 0.1145, 0.4098], ["Ge", 0.1207, 0.8774, 0.4115], ["Ge", 0.3736, 0.6282, 0.4057], ["Ge", 0.6314, 0.3713, 0.4032], ["Ge", 0.8811, 0.133, 0.4017], ["Ge", 0.6204, 0.8753, 0.4008], ["Ge", 0.8848, 0.6194, 0.4017], ["Ge", 0.0046, 0.2533, 0.3574], ["Ge", 0.2472, 0.9988, 0.362], ["Ge", 0.0049, 0.7536, 0.3609], ["Ge", 0.2498, 0.5007, 0.361], ["Ge", 0.4989, 0.2449, 0.3619], ["Ge", 0.7512, 0.0041, 0.3598], ["Ge", 0.4976, 0.7473, 0.3575], ["Ge", 0.752, 0.4991, 0.3584], ["Ge", 0.125, 0.125, 0.3139], ["Ge", 0.375, 0.375, 0.3139], ["Ge", 0.125, 0.625, 0.3139], ["Ge", 0.375, 0.875, 0.3139], ["Ge", 0.625, 0.125, 0.3139], ["Ge", 0.875, 0.375, 0.3139], ["Ge", 0.625, 0.625, 0.3139], ["Ge", 0.875, 0.875, 0.3139], ["Ge", 0.0, 0.0, 0.2691], ["Ge", 0.25, 0.25, 0.2691], ["Ge", 0.0, 0.5, 0.2691], ["Ge", 0.25, 0.75, 0.2691], ["Ge", 0.5, 0.0, 0.2691], ["Ge", 0.75, 0.25, 0.2691], ["Ge", 0.5, 0.5, 0.2691], ["Ge", 0.75, 0.75, 0.2691], ["Ge", 0.125, 0.375, 0.2242], ["Ge", 0.375, 0.125, 0.2242], ["Ge", 0.125, 0.875, 0.2242], ["Ge", 0.375, 0.625, 0.2242], ["Ge", 0.625, 0.375, 0.2242], ["Ge", 0.875, 0.125, 0.2242], ["Ge", 0.625, 0.875, 0.2242], ["Ge", 0.875, 0.625, 0.2242], ["Ge", 0.0, 0.25, 0.1794], ["Ge", 0.25, 0.0, 0.1794], ["Ge", 0.0, 0.75, 0.1794], ["Ge", 0.25, 0.5, 0.1794], ["Ge", 0.5, 0.25, 0.1794], ["Ge", 0.75, 0.0, 0.1794], ["Ge", 0.5, 0.75, 0.1794], ["Ge", 0.75, 0.5, 0.1794], ["Ge", 0.125, 0.125, 0.1345], ["Ge", 0.375, 0.375, 0.1345], ["Ge", 0.125, 0.625, 0.1345], ["Ge", 0.375, 0.875, 0.1345], ["Ge", 0.625, 0.125, 0.1345], ["Ge", 0.875, 0.375, 0.1345], ["Ge", 0.625, 0.625, 0.1345], ["Ge", 0.875, 0.875, 0.1345], ["Ge", 0.0066, 0.9939, 0.0875], ["Ge", 0.2496, 0.2528, 0.0899], ["Ge", 0.0012, 0.5003, 0.0868], ["Ge", 0.2536, 0.7457, 0.086], ["Ge", 0.507, 0.9945, 0.0884], ["Ge", 0.7545, 0.2474, 0.0875], ["Ge", 0.5005, 0.499, 0.0891], ["Ge", 0.7538, 0.7485, 0.0888], ["Ge", 0.131, 0.3773, 0.0414], ["Ge", 0.3785, 0.1247, 0.0486], ["Ge", 0.1226, 0.861, 0.0391], ["Ge", 0.389, 0.6262, 0.04], ["Ge", 0.6337, 0.3818, 0.0451], ["Ge", 0.8892, 0.127, 0.0421], ["Ge", 0.6368, 0.8739, 0.0411], ["Ge", 0.8757, 0.6259, 0.0421], ["Ge", 0.0432, 0.2215, 0.9961], ["Ge", 0.2497, 0.0075, 0.0039], ["Ge", 0.9676, 0.7643, 0.9904], ["Ge", 0.268, 0.4902, 0.9945], ["Ge", 0.4855, 0.2697, 0.0051], ["Ge", 0.7801, 0.9912, 0.9966], ["Ge", 0.5528, 0.7157, 0.9956], ["Ge", 0.7476, 0.5069, 0.9959], ["Be", 0.4063, 0.143, 0.8148], ["Be", 0.0925, 0.8775, 0.641], ["O", 0.8842, 0.3466, 0.8807], ["O", 0.5376, 0.0113, 0.7199], ["O", 0.1467, 0.0298, 0.8089], ["O", 0.7578, 0.5049, 0.604], ["O", 0.8073, 0.4115, 0.9595], ["Be", 0.6701, 0.9703, 0.5714], ["Ta", 0.3028, 0.6791, 0.6485], ["O", 0.4143, 0.0539, 0.6143], ["Be", 0.7832, 0.9449, 0.7829], ["Be", 0.3966, 0.0483, 0.7322], ["O", 0.0359, 0.5339, 0.8757], ["O", 0.9552, 0.8473, 0.6417], ["O", 0.7561, 0.3289, 0.5464], ["Ta", 0.167, 0.0426, 0.7114], ["O", 0.7854, 0.6132, 0.7486], ["Be", 0.3073, 0.2933, 0.8755], ["Be", 0.7798, 0.3997, 0.9113], ["O", 0.9982, 0.6875, 0.9461], ["Be", 0.9517, 0.784, 0.8279], ["O", 0.3714, 0.3695, 0.9817], ["O", 0.1743, 0.352, 0.8712], ["Be", 0.2434, 0.9396, 0.7919], ["O", 0.4884, 0.4636, 0.4912], ["O", 0.1865, 0.5367, 0.6445], ["Be", 0.6199, 0.9048, 0.7428], ["Be", 0.5008, 0.3406, 0.5778], ["Be", 0.6253, 0.5692, 0.8497], ["N", 0.7323, 0.5174, 0.8817], ["O", 0.4842, 0.8013, 0.8171], ["O", 0.4464, 0.1535, 0.7667], ["O", 0.7643, 0.9163, 0.7306], ["O", 0.2174, 0.9999, 0.8874], ["Be", 0.6531, 0.5858, 0.9177], ["Be", 0.7374, 0.6247, 0.7032], ["O", 0.508, 0.2303, 0.9506], ["Be", 0.489, 0.1172, 0.5797], ["Be", 0.8927, 0.7196, 0.6295], ["Be", 0.9934, 0.4624, 0.6453], ["Ta", 0.5545, 0.9397, 0.8489], ["Be", 0.4674, 0.7293, 0.7244], ["O", 0.8159, 0.8139, 0.8056], ["O", 0.3309, 0.9901, 0.9564], ["Be", 0.588, 0.0318, 0.6752], ["Ta", 0.8946, 0.8471, 0.7005], ["O", 0.4422, 0.2299, 0.561], ["Ta", 0.281, 0.5338, 0.7625], ["Be", 0.101, 0.9917, 0.8609], ["Be", 0.3823, 0.3117, 0.9344], ["Be", 0.1355, 0.503, 0.6993], ["N", 0.8719, 0.3913, 0.4718], ["O", 0.0381, 0.8245, 0.5279], ["O", 0.0508, 0.6951, 0.8064], ["Ta", 0.3789, 0.2972, 0.7249], ["Be", 0.8697, 0.3667, 0.8288], ["O", 0.8803, 0.0444, 0.7898], ["N", 0.2804, 0.9606, 0.7433], ["O", 0.9353, 0.4797, 0.5503], ["O", 0.5834, 0.7728, 0.7432], ["Ta", 0.2769, 0.1304, 0.6311], ["O", 0.0738, 0.5566, 0.4883], ["O", 0.1255, 0.6303, 0.5644], ["O", 0.7466, 0.1713, 0.4884], ["O", 0.6086, 0.9225, 0.6491], ["Be", 0.7448, 0.2989, 0.7709], ["Be", 0.3101, 0.933, 0.8615], ["O", 0.5104, 0.9046, 0.497], ["Be", 0.449, 0.5194, 0.8754], ["O", 0.8368, 0.3817, 0.7486], ["Be", 0.4526, 0.3653, 0.8198], ["O", 0.8541, 0.2562, 0.683], ["O", 0.4861, 0.7937, 0.9528], ["O", 0.4682, 0.6756, 0.5293], ["N", 0.1725, 0.62, 0.7301], ["O", 0.9799, 0.3477, 0.6189], ["O", 0.3495, 0.6116, 0.8554], ["O", 0.2922, 0.3166, 0.6261], ["Ta", 0.6255, 0.145, 0.9137], ["Be", 0.8934, 0.2563, 0.6361], ["O", 0.967, 0.2345, 0.5431], ["O", 0.9732, 0.7464, 0.7329], ["Be", 0.7759, 0.7819, 0.8539], ["O", 0.0347, 0.8743, 0.8503], ["Be", 0.684, 0.1676, 0.6139], ["Be", 0.8398, 0.5041, 0.7694], ["Be", 0.0164, 0.6721, 0.8984], ["O", 0.9672, 0.5902, 0.6249], ["Ta", 0.281, 0.3159, 0.5581], ["Ta", 0.0303, 0.2747, 0.8843], ["O", 0.9267, 0.0158, 0.4994], ["N", 0.3103, 0.1539, 0.6952], ["O", 0.138, 0.4007, 0.556], ["Ta", 0.5227, 0.8067, 0.6206], ["O", 0.6888, 0.1943, 0.7455], ["Be", 0.2725, 0.0807, 0.9206], ["O", 0.7326, 0.0797, 0.9521], ["N", 0.2595, 0.4143, 0.7126], ["O", 0.2574, 0.7524, 0.51], ["O", 0.8537, 0.7175, 0.5779], ["N", 0.3626, 0.7446, 0.5984], ["O", 0.1564, 0.6984, 0.8833], ["Be", 0.6831, 0.5764, 0.6351], ["N", 0.5027, 0.3475, 0.691], ["O", 0.2176, 0.1682, 0.5748], ["Be", 0.7479, 0.6991, 0.7837], ["O", 0.6715, 0.2989, 0.8974], ["O", 0.0141, 0.9624, 0.7111], ["O", 0.395, 0.256, 0.8396], ["Be", 0.1303, 0.7282, 0.5316], ["O", 0.7924, 0.7896, 0.4896], ["O", 0.5183, 0.007, 0.9111], ["Be", 0.4627, 0.5349, 0.5304], ["O", 0.4169, 0.6398, 0.7581], ["O", 0.4145, 0.4438, 0.5649], ["O", 0.9015, 0.5082, 0.8149], ["O", 0.1456, 0.1085, 0.982], ["O", 0.4083, 0.8403, 0.8854], ["O", 0.2167, 0.5324, 0.9442], ["Ta", 0.2108, 0.5355, 0.8827], ["O", 0.7366, 0.3368, 0.817], ["O", 0.4216, 0.7646, 0.6794], ["Be", 0.37, 0.7538, 0.8409], ["O", 0.258, 0.835, 0.8258], ["Be", 0.8527, 0.3998, 0.5232], ["Ta", 0.8304, 0.1501, 0.542], ["O", 0.1302, 0.1239, 0.4669], ["O", 0.399, 0.0176, 0.8333], ["O", 0.1515, 0.753, 0.6383], ["N", 0.168, 0.0069, 0.6482], ["Be", 0.875, 0.5644, 0.5851], ["Be", 0.2908, 0.4361, 0.6542], ["Be", 0.9122, 0.3587, 0.7096], ["Be", 0.5762, 0.2827, 0.6568], ["Be", 0.5411, 0.7109, 0.787], ["O", 0.4006, 0.3943, 0.7765], ["Be", 0.0407, 0.5571, 0.823], ["O", 0.5373, 0.6225, 0.8937], ["O", 0.6688, 0.8409, 0.8731], ["O", 0.3027, 0.2116, 0.9159], ["N", 0.8077, 0.9778, 0.5614], ["Be", 0.0993, 0.6284, 0.6133], ["O", 0.6342, 0.977, 0.7896], ["O", 0.0091, 0.4448, 0.6935], ["Ta", 0.8783, 0.841, 0.5373], ["O", 0.1804, 0.5131, 0.8121], ["O", 0.0825, 0.1653, 0.7439], ["O", 0.6331, 0.6345, 0.4596], ["O", 0.6423, 0.5459, 0.6809], ["O", 0.5391, 0.4503, 0.8428], ["Be", 0.1358, 0.7798, 0.8427], ["O", 0.6069, 0.3217, 0.6104], ["Be", 0.0736, 0.6898, 0.7569], ["O", 0.5841, 0.8606, 0.567], ["Be", 0.4317, 0.9166, 0.9337], ["Be", 0.6647, 0.3842, 0.8561], ["O", 0.0251, 0.2663, 0.9432], ["O", 0.4005, 0.534, 0.6568], ["O", 0.2821, 0.2931, 0.4979], ["O", 0.6437, 0.1582, 0.6635], ["O", 0.0257, 0.1167, 0.8663], ["Be", 0.7185, 0.3848, 0.588], ["O", 0.9844, 0.2846, 0.8168], ["O", 0.8154, 0.1841, 0.6056], ["O", 0.3684, 0.4194, 0.8971], ["Be", 0.3494, 0.7197, 0.5469], ["Be", 0.0713, 0.5226, 0.5378], ["O", 0.8868, 0.7037, 0.867], ["Be", 0.74, 0.2006, 0.7004], ["O", 0.6217, 0.0949, 0.5786], ["O", 0.6059, 0.6757, 0.6183], ["Be", 0.5183, 0.4873, 0.6784], ["Be", 0.5887, 0.101, 0.7587], ["N", 0.651, 0.612, 0.9687], ["O", 0.8043, 0.7124, 0.671], ["O", 0.8751, 0.8855, 0.9736], ["Be", 0.8527, 0.5684, 0.8599], ["O", 0.6485, 0.65, 0.8118], ["Be", 0.4847, 0.741, 0.9077], ["Be", 0.0088, 0.3504, 0.5707], ["O", 0.642, 0.0926, 0.8574], ["Ta", 0.0146, 0.1284, 0.797], ["Be", 0.5327, 0.7992, 0.5259]]}, "structure_after_r2scan": {"lattice_angstrom": [[11.361, 0.0, 0.0], [0.0, 11.361, 0.0], [0.0, 0.0, 31.666]], "sites_fractional": [["Ge", 0.0049, 0.0345, 0.4552], ["Ge", 0.2277, 0.2352, 0.4532], ["Ge", 0.9834, 0.4865, 0.4521], ["Ge", 0.2774, 0.7848, 0.4546], ["Ge", 0.4497, 0.9307, 0.4476], ["Ge", 0.7781, 0.277, 0.4496], ["Ge", 0.53, 0.5245, 0.4466], ["Ge", 0.7367, 0.7364, 0.443], ["Ge", 0.123, 0.3759, 0.4054], ["Ge", 0.3755, 0.1183, 0.4109], ["Ge", 0.1174, 0.879, 0.4115], ["Ge", 0.3711, 0.6296, 0.4074], ["Ge", 0.628, 0.3736, 0.4037], ["Ge", 0.8779, 0.1331, 0.4023], ["Ge", 0.6185, 0.8766, 0.4014], ["Ge", 0.8811, 0.6227, 0.4025], ["Ge", 0.0034, 0.2532, 0.3585], ["Ge", 0.2467, 0.0002, 0.3628], ["Ge", 0.0037, 0.7536, 0.3608], ["Ge", 0.2503, 0.5008, 0.3612], ["Ge", 0.4979, 0.2449, 0.3619], ["Ge", 0.7502, 0.0034, 0.3598], ["Ge", 0.4971, 0.7466, 0.3586], ["Ge", 0.7515, 0.4992, 0.3592], ["Ge", 0.125, 0.125, 0.3139], ["Ge", 0.375, 0.375, 0.3139], ["Ge", 0.125, 0.625, 0.3139], ["Ge", 0.375, 0.875, 0.3139], ["Ge", 0.625, 0.125, 0.3139], ["Ge", 0.875, 0.375, 0.3139], ["Ge", 0.625, 0.625, 0.3139], ["Ge", 0.875, 0.875, 0.3139], ["Ge", 0.0, 0.0, 0.2691], ["Ge", 0.25, 0.25, 0.2691], ["Ge", 0.0, 0.5, 0.2691], ["Ge", 0.25, 0.75, 0.2691], ["Ge", 0.5, 0.0, 0.2691], ["Ge", 0.75, 0.25, 0.2691], ["Ge", 0.5, 0.5, 0.2691], ["Ge", 0.75, 0.75, 0.2691], ["Ge", 0.125, 0.375, 0.2242], ["Ge", 0.375, 0.125, 0.2242], ["Ge", 0.125, 0.875, 0.2242], ["Ge", 0.375, 0.625, 0.2242], ["Ge", 0.625, 0.375, 0.2242], ["Ge", 0.875, 0.125, 0.2242], ["Ge", 0.625, 0.875, 0.2242], ["Ge", 0.875, 0.625, 0.2242], ["Ge", 0.0, 0.25, 0.1794], ["Ge", 0.25, 0.0, 0.1794], ["Ge", 0.0, 0.75, 0.1794], ["Ge", 0.25, 0.5, 0.1794], ["Ge", 0.5, 0.25, 0.1794], ["Ge", 0.75, 0.0, 0.1794], ["Ge", 0.5, 0.75, 0.1794], ["Ge", 0.75, 0.5, 0.1794], ["Ge", 0.125, 0.125, 0.1345], ["Ge", 0.375, 0.375, 0.1345], ["Ge", 0.125, 0.625, 0.1345], ["Ge", 0.375, 0.875, 0.1345], ["Ge", 0.625, 0.125, 0.1345], ["Ge", 0.875, 0.375, 0.1345], ["Ge", 0.625, 0.625, 0.1345], ["Ge", 0.875, 0.875, 0.1345], ["Ge", 0.0026, 0.9973, 0.0885], ["Ge", 0.247, 0.2548, 0.0904], ["Ge", 0.9981, 0.5018, 0.0879], ["Ge", 0.2511, 0.7471, 0.087], ["Ge", 0.5038, 0.9966, 0.0894], ["Ge", 0.7501, 0.2505, 0.0887], ["Ge", 0.4953, 0.5029, 0.0891], ["Ge", 0.7499, 0.75, 0.0898], ["Ge", 0.1245, 0.378, 0.042], ["Ge", 0.3744, 0.1256, 0.0491], ["Ge", 0.1186, 0.8637, 0.0413], ["Ge", 0.3809, 0.6289, 0.0388], ["Ge", 0.6264, 0.3825, 0.0458], ["Ge", 0.88, 0.1279, 0.0438], ["Ge", 0.628, 0.8717, 0.0424], ["Ge", 0.868, 0.6242, 0.0435], ["Ge", 0.0325, 0.2213, 0.999], ["Ge", 0.2417, 0.01, 0.0063], ["Ge", 0.9615, 0.7672, 0.9957], ["Ge", 0.2582, 0.4904, 0.9952], ["Ge", 0.4766, 0.2725, 0.0065], ["Ge", 0.7707, 0.9893, 0.0005], ["Ge", 0.5411, 0.7225, 0.9942], ["Ge", 0.7349, 0.5102, 0.9974], ["Be", 0.3803, 0.1484, 0.8147], ["Be", 0.0776, 0.8834, 0.6425], ["O", 0.8682, 0.349, 0.8839], ["O", 0.5149, 0.0176, 0.7199], ["O", 0.1162, 0.0219, 0.8115], ["O", 0.743, 0.5135, 0.6042], ["O", 0.7915, 0.4113, 0.9614], ["Be", 0.6573, 0.9767, 0.5715], ["Ta", 0.291, 0.6852, 0.6476], ["O", 0.3981, 0.0495, 0.6166], ["Be", 0.7583, 0.9533, 0.7835], ["Be", 0.3744, 0.0549, 0.7327], ["O", 0.0222, 0.5404, 0.8809], ["O", 0.9412, 0.8526, 0.6443], ["O", 0.7452, 0.3361, 0.5471], ["Ta", 0.1477, 0.0508, 0.7137], ["O", 0.7637, 0.6157, 0.7511], ["Be", 0.2877, 0.294, 0.8782], ["Be", 0.7627, 0.3987, 0.9134], ["O", 0.9849, 0.686, 0.9515], ["Be", 0.9166, 0.7857, 0.8365], ["O", 0.3627, 0.3706, 0.9832], ["O", 0.1551, 0.3516, 0.8753], ["Be", 0.2143, 0.937, 0.7933], ["O", 0.4881, 0.4639, 0.4936], ["O", 0.1702, 0.5462, 0.6473], ["Be", 0.5981, 0.9121, 0.7428], ["Be", 0.4858, 0.346, 0.5797], ["Be", 0.6051, 0.5675, 0.8518], ["N", 0.7095, 0.5101, 0.8837], ["O", 0.4576, 0.8084, 0.8165], ["O", 0.4249, 0.1599, 0.7676], ["O", 0.7416, 0.9262, 0.7307], ["O", 0.1958, 0.0035, 0.8896], ["Be", 0.6341, 0.5816, 0.9194], ["Be", 0.7238, 0.626, 0.7044], ["O", 0.4971, 0.2304, 0.9526], ["Be", 0.4716, 0.1176, 0.5826], ["Be", 0.8789, 0.7271, 0.6316], ["Be", 0.974, 0.4708, 0.6471], ["Ta", 0.5281, 0.9489, 0.8476], ["Be", 0.4513, 0.7339, 0.7251], ["O", 0.7774, 0.8257, 0.8054], ["O", 0.3149, 0.9882, 0.9577], ["Be", 0.569, 0.0384, 0.6758], ["Ta", 0.8757, 0.8557, 0.7026], ["O", 0.4251, 0.2332, 0.5664], ["Ta", 0.2604, 0.5406, 0.7655], ["Be", 0.0754, 0.9894, 0.8646], ["Be", 0.3734, 0.3083, 0.9365], ["Be", 0.115, 0.5102, 0.7022], ["N", 0.8672, 0.3925, 0.4731], ["O", 0.0339, 0.8387, 0.534], ["O", 0.0243, 0.6975, 0.8126], ["Ta", 0.3599, 0.3045, 0.7259], ["Be", 0.8528, 0.3684, 0.8317], ["O", 0.8551, 0.0523, 0.7908], ["N", 0.2591, 0.9678, 0.7461], ["O", 0.9224, 0.4884, 0.5512], ["O", 0.5679, 0.7764, 0.7453], ["Ta", 0.2612, 0.1313, 0.6326], ["O", 0.0667, 0.559, 0.4897], ["O", 0.1137, 0.6376, 0.5664], ["O", 0.7383, 0.1767, 0.4897], ["O", 0.5956, 0.9289, 0.6506], ["Be", 0.7268, 0.3021, 0.7728], ["Be", 0.2869, 0.9357, 0.8633], ["O", 0.5122, 0.9047, 0.4964], ["Be", 0.4335, 0.5241, 0.8762], ["O", 0.8183, 0.3868, 0.7511], ["Be", 0.4308, 0.3683, 0.8211], ["O", 0.8317, 0.2667, 0.684], ["O", 0.4895, 0.8063, 0.9508], ["O", 0.4605, 0.6783, 0.5292], ["N", 0.1426, 0.6214, 0.7367], ["O", 0.9611, 0.3564, 0.6206], ["O", 0.3359, 0.6124, 0.8541], ["O", 0.2724, 0.3242, 0.6283], ["Ta", 0.6152, 0.1384, 0.9153], ["Be", 0.8741, 0.2651, 0.6375], ["O", 0.9574, 0.2405, 0.5456], ["O", 0.9507, 0.7623, 0.7391], ["Be", 0.7174, 0.7664, 0.8482], ["O", 0.0086, 0.8699, 0.8586], ["Be", 0.6669, 0.1741, 0.6147], ["Be", 0.8207, 0.5082, 0.7727], ["Be", 0.0301, 0.6601, 0.9083], ["O", 0.9522, 0.598, 0.6264], ["Ta", 0.2647, 0.3225, 0.5616], ["Ta", 0.0107, 0.2725, 0.887], ["O", 0.9197, 0.0193, 0.5003], ["N", 0.2917, 0.1592, 0.6967], ["O", 0.1232, 0.4088, 0.5585], ["Ta", 0.5104, 0.8158, 0.6209], ["O", 0.6676, 0.2007, 0.7465], ["Be", 0.2564, 0.0813, 0.9227], ["O", 0.7159, 0.073, 0.956], ["N", 0.2413, 0.4244, 0.7148], ["O", 0.2487, 0.7574, 0.5111], ["O", 0.8419, 0.7272, 0.5793], ["N", 0.352, 0.7522, 0.5981], ["O", 0.1513, 0.699, 0.8879], ["Be", 0.6673, 0.5818, 0.6357], ["N", 0.4848, 0.3529, 0.6923], ["O", 0.202, 0.1734, 0.5769], ["Be", 0.7185, 0.7109, 0.7816], ["O", 0.6546, 0.2927, 0.8985], ["O", 0.9935, 0.9743, 0.712], ["O", 0.3694, 0.2595, 0.8403], ["Be", 0.1235, 0.7403, 0.5356], ["O", 0.7924, 0.7927, 0.4909], ["O", 0.492, 0.02, 0.9097], ["Be", 0.4534, 0.5376, 0.5314], ["O", 0.3979, 0.6458, 0.7588], ["O", 0.4008, 0.4492, 0.566], ["O", 0.8824, 0.5086, 0.8187], ["O", 0.1363, 0.1106, 0.9855], ["O", 0.3889, 0.847, 0.886], ["O", 0.2016, 0.5307, 0.9459], ["Ta", 0.2018, 0.5329, 0.8824], ["O", 0.7204, 0.3356, 0.8193], ["O", 0.4044, 0.7712, 0.6804], ["Be", 0.3491, 0.7587, 0.8435], ["O", 0.233, 0.8366, 0.8284], ["Be", 0.8414, 0.4078, 0.5241], ["Ta", 0.8203, 0.1582, 0.5437], ["O", 0.1257, 0.1257, 0.4681], ["O", 0.3759, 0.0241, 0.8345], ["O", 0.1389, 0.7605, 0.6398], ["N", 0.1524, 0.0127, 0.6499], ["Be", 0.8613, 0.574, 0.5858], ["Be", 0.2723, 0.4445, 0.6564], ["Be", 0.8912, 0.3668, 0.7113], ["Be", 0.5588, 0.2892, 0.6576], ["Be", 0.5156, 0.7158, 0.7886], ["O", 0.3802, 0.3995, 0.7781], ["Be", 0.0176, 0.561, 0.8287], ["O", 0.5221, 0.6241, 0.8946], ["O", 0.6187, 0.8299, 0.8771], ["O", 0.2894, 0.2124, 0.9184], ["N", 0.7957, 0.9867, 0.5625], ["Be", 0.0846, 0.6362, 0.6155], ["O", 0.606, 0.9871, 0.7896], ["O", 0.9881, 0.4527, 0.6951], ["Ta", 0.8721, 0.8513, 0.5391], ["O", 0.1608, 0.515, 0.8167], ["O", 0.0687, 0.1715, 0.7483], ["O", 0.6353, 0.6323, 0.4621], ["O", 0.6287, 0.548, 0.6815], ["O", 0.5206, 0.4501, 0.8438], ["Be", 0.1104, 0.7796, 0.8472], ["O", 0.5935, 0.3296, 0.6115], ["Be", 0.0449, 0.6954, 0.7631], ["O", 0.575, 0.8648, 0.5675], ["Be", 0.4146, 0.9174, 0.9329], ["Be", 0.6467, 0.3819, 0.858], ["O", 0.0046, 0.2576, 0.9458], ["O", 0.3858, 0.5393, 0.6575], ["O", 0.2707, 0.2978, 0.501], ["O", 0.625, 0.1646, 0.6642], ["O", 0.0006, 0.1151, 0.8684], ["Be", 0.7045, 0.3929, 0.5884], ["O", 0.9682, 0.2867, 0.8201], ["O", 0.7983, 0.1918, 0.6067], ["O", 0.3523, 0.4223, 0.8981], ["Be", 0.3429, 0.7252, 0.5469], ["Be", 0.0603, 0.5304, 0.5394], ["O", 0.8334, 0.7061, 0.8651], ["Be", 0.719, 0.2079, 0.7014], ["O", 0.6044, 0.0983, 0.5805], ["O", 0.5909, 0.6831, 0.6207], ["Be", 0.5027, 0.4922, 0.6791], ["Be", 0.5654, 0.1089, 0.7585], ["N", 0.6371, 0.6129, 0.97], ["O", 0.7911, 0.7168, 0.6738], ["O", 0.8712, 0.8878, 0.9788], ["Be", 0.8223, 0.5732, 0.8613], ["O", 0.6294, 0.662, 0.8165], ["Be", 0.5096, 0.7621, 0.9023], ["Be", 0.9943, 0.3589, 0.5726], ["O", 0.644, 0.078, 0.8608], ["Ta", 0.9918, 0.1298, 0.7997], ["Be", 0.5278, 0.8006, 0.5263]]}, "definitions": "The barrier for holes is the channel's valence edge less the insulator's, and that for electrons is the insulator's conduction edge less the channel's. By our own rule, the glass's valence edge passes over one filled level for every 20 anions, which in oxides usually puts it 0.2 to 0.7 eV under the highest, and with nitrogen can put it further. Its conduction edge passes over up to as many empty levels that are spread over fewer than ten atoms.", "run_times": ["r²SCAN and HSE06 on the channel's crystal in our DFT code (8 atoms): 44 s on 16 vCPUs (Intel Xeon).", "melt, quench and vibrations of the glass with PET-MAD, 6 runs (134 atoms): 3,016 to 3,770 s each on 4 vCPUs (AMD EPYC).", "r²SCAN relaxation of the glass in our DFT code, 6 runs (134 atoms): 160 to 392 s each on 16 vCPUs (AMD EPYC, Intel Xeon).", "levels of the glass in our DFT code, once with HSE06 and twice with dielectric-dependent PBE0, 6 runs (134 atoms): 211 to 524 s each on 16 vCPUs (AMD EPYC, Intel Xeon).", "melt and quench of the insulator on the channel with PET-MAD, 10 runs (271 atoms): 754 to 2,541 s each on 16 vCPUs (AMD EPYC, Intel Xeon).", "r²SCAN relaxation of the stack in our DFT code, 10 runs (271 atoms): 244 to 403 s each on 16 vCPUs (AMD EPYC, Intel Xeon)."]}